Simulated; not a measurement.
{"formula": "Sr2MnZrS5", "space_group": "Cmc2_1", "property": "altermagnetism and spin splitting", "method": {"name": "r²SCAN", "program": "dft", "known_error": "Its classing of a given order agreed with a second analysis for all 137 antiferromagnets in our tests, so it is as sure as the calculated order and structure."}, "notes": ["The remaining notes are on the crystal's structure and ground state.", "r²SCAN can choose the wrong magnetic order, or give one to a crystal that really has none."], "caution": "The crystal's structure or ground state is in some doubt; see the notes after the results.", "structure": {"cell": {"a": 3.927, "b": 17.093, "c": 12.513}, "sites": [["Sr", "4a", 0, 0.102, 0], ["Sr", "4a", 0, 0.127, 0.3634], ["Mn", "4a", 0, 0.4418, 0.2301], ["Zr", "4a", 0, 0.2127, 0.6528], ["S", "4a", 0, 0.062, 0.6238], ["S", "4a", 0, 0.2803, 0.014], ["S", "4a", 0, 0.3033, 0.2914], ["S", "4a", 0, 0.3581, 0.6743], ["S", "4a", 0, 0.501, 0.3972]], "relaxed_in": "r²SCAN", "starting_structure": "a calculated one from the Alexandria database"}, "values": {"is_altermagnet": false, "largest_spin_moment_within_a_sphere_μB": 4.02, "best_other_order_less_best_altermagnet_meV_per_magnetic_atom": -55}, "ground_state": {"method": "r²SCAN", "program": "dft", "energy_above_hull_meV_per_atom": 19, "magnetic_order": "antiferromagnetic"}, "notes_on_the_results": {"notes": ["In the calculated order, spins are opposed in all of the Mn–Mn pairs at 3.93 Å. The real crystal's pattern can be another.", "It isn't an altermagnet, since a translation takes one spin's atoms to the other's, which makes the two spins' bands the same at every k-point. Of the orders that were searched, the best altermagnet lies 55 meV per Mn higher. That compares the best order of each sort on the structure and k-points of the search's rougher runs, and so leaves out what each gains by relaxing.", "The remaining notes are on the crystal's structure and ground state.", "Without a U, the gap in r²SCAN of a compound with moments on an open d shell can be several times too narrow."]}}